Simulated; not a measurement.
{"formula": "HgBeS2", "space_group": "Pna2_1", "property": "point defect", "of": {"defect": "Hg on S's site", "site": ["S", "4a", 0.1122, 0.1553, 0.5956]}, "method": {"name": "r²SCAN supercell at one k-point, searched from several starting structures in PBEsol, corrected for its size, and set against HSE06's band edges", "program": "VASP 6.6.1, with our DFT code for the band edges and the permittivity, and pydefect 0.10.1 for the correction"}, "notes": ["The remaining notes are on the crystal's structure and ground state.", "The gap in r²SCAN is typically 20 to 30% too narrow, by our tests."], "caution": "Some of these results are doubtful; see the notes after them.", "structure": {"cell": {"a": 6.446, "b": 7.65, "c": 6.249}, "sites": [["Hg", "4a", 0.0867, 0.1249, 0], ["Be", "4a", 0.0701, 0.6254, 0.0065], ["S", "4a", 0.0507, 0.5936, 0.6683], ["S", "4a", 0.1122, 0.1553, 0.5956]], "relaxed_in": "r²SCAN", "starting_structure": "a calculated one from the Alexandria database"}, "values": {"host_band_gap_eV": 2.58, "stable_charges": null, "transition_levels": [{"charges": "+2/+1", "above_valence_band_eV": null, "below_conduction_band_eV": null}, {"charges": "+1/0", "above_valence_band_eV": null, "below_conduction_band_eV": null}, {"charges": "0/-1", "above_valence_band_eV": 2.49, "below_conduction_band_eV": 0.08}, {"charges": "-1/-2", "above_valence_band_eV": 2.55, "below_conduction_band_eV": 0.03}], "formation_energy_with_fermi_level_at_valence_band_top_eV": {"+2": -0.89, "+1": null, "0": 3.06, "-1": 5.55, "-2": 8.1, "-3": 10.97, "-4": 13.82}, "formation_energy_with_fermi_level_in_mid_gap_eV": null, "growth_for_these_energies": {"favours_the_defect": "most", "chemical_potentials_from_elements_at_0_K_eV": {"Hg": 0.0, "S": -0.48}, "in_equilibrium_with": ["the phases into which the crystal would decompose, in its place", "elemental Hg", "solid HgS from the Materials Project"]}, "opposite_growth": {"chemical_potentials_from_elements_at_0_K_eV": {"Hg": -0.48, "S": 0.0}, "in_equilibrium_with": ["the phases into which the crystal would decompose, in its place", "elemental S", "solid HgS from the Materials Project"], "adds_to_formation_energy_eV": 0.96}, "unpaired_electrons": {"+2": 0, "+1": 1, "0": 0, "-1": 1, "-2": 0}}, "ground_state": {"method": "r²SCAN", "program": "our DFT code", "energy_above_hull_meV_per_atom": 44, "magnetic_order": "none"}, "notes_on_the_results": {"notes": ["Charges from +2 to −4 were calculated, in a supercell of 64 atoms whose images lie 11.8 Å apart. There, at one mean-value k-point, away from Γ, VASP relaxed 22 defect structures with PBEsol, and then, with r²SCAN, the best at each charge that the defect held. A relaxation stops, often at its first step in the second functional, once it is predicted to gain under 4 meV more in the first or 8 meV in the second, and that gain is counted. One that runs out of steps may have up to 50 meV left. The size correction (after Kumagai and Oba) uses a static permittivity of 12.7 to 13.5 by axis. Of two sites it is on the one that is lowest at a charge of −4, by 0.58 eV in PBEsol. Its other charges were started only there, and on another site its levels may differ.", "Aligned by the mean electrostatic potential, HSE06's valence-band top lies 0.40 eV below r²SCAN's, and its conduction-band bottom 0.19 eV above r²SCAN's, whose gap is 1.99 eV with the supercell's settings. These values leave out spin–orbit coupling, which hardly changes the ground state's gap. Unless it is said below, a deep level stays put while those edges move, so its depth changes by that edge's shift.", "The charges' crossing (+2/0) lies 1.97 eV above the valence-band top.", "At a charge of −2, it has 2 Be at 2.35 to 2.57 Å and 2 Hg at 2.68 to 2.87 Å, where S had 2 Be at 2.13 Å and 2 Hg at 2.56 Å, and lies 0.9 Å off the site. At a charge of −1, with one unpaired electron and 57% of the atoms' spin on two Hg and one S, it has 2 Be at 2.35 to 2.54 Å and 2 Hg at 2.80 to 2.88 Å, where S had 2 Be at 2.13 Å and 2 Hg at 2.56 Å, and lies 0.8 Å off the site. At a charge of 0, it has 2 Hg at 2.66 Å and 2 Be at 2.66 to 2.72 Å, where S had 2 Be at 2.13 Å and 2 Hg at 2.56 Å, and lies 0.4 Å off the site. At a charge of +2, it has 2 Be at 2.69 to 2.72 Å and 2 Hg at 2.95 to 2.99 Å, where S had 2 Be at 2.13 Å and 2 Hg at 2.56 Å. At a charge of +1 the defect has the localised electron. It is shared by two Hg, which close from 2.95 to 2.76 Å and hold 33% and 15% of its orbital.", "At a charge of −4 it or the atoms near it can rearrange, but the best such structure that was found misses being stable by 0.56 eV where it comes nearest: it has 1 Be at 2.43 Å, 3 Hg at 2.68 to 2.99 Å and 1 S at 2.90 Å, where S had 2 Be at 2.13 Å and 2 Hg at 2.56 Å (of which 1 Be is now 3.11 Å away), and lies 1.3 Å off the site, and one Be atom has moved 1.1 Å away from the defect's site.", "These energies put the crystal 44 meV per atom above its competing phases of other formulas, so it is taken as level with them, which narrows the chemical potentials' range or fixes them.", "The following capture's numbers are only for information, and aren't settled, since the energy of one of its two charges isn't. At a charge of +1 the defect can capture a hole from the valence-band top, which frees 1.77 eV. The atoms then move, by 7.6 amu^½ Å in mass-weighted distance, and give 0.53 eV to phonons, so the emission peaks at 1.24 eV. Of that relaxation, 0.14 eV is the correction for the cell's size, mostly for the ions' polarisation beyond it. The motion and its forces are only those within the cell. By the forces that set off that motion, the phonons' mean energy is 30 meV, and so the Huang–Rhys factor is 18. That makes the band 0.29 eV wide at half its height in the cold, and 0.41 eV at 300 K. The two states' parabolas cross 0.73 eV up, which is the classical barrier to capture without light. Any error in HSE06's gap passes into these energies.", "That near the conduction-band bottom, and at so high a charge, (−1/−2) may not lie in the gap at all, given the error of the correction for the cell's size.", "At a charge of +1 the electron is loosely trapped. In our tests such ones came out up to 1.1 eV deeper than in HSE06, so that charge's energy and levels aren't settled. That charge may be the lowest in mid-gap, so the energy there isn't settled. A separate search, for the crystal's doping limits, found this defect lower, with a formation energy at the valence-band top of 7.90 eV at a charge of −2, though perhaps on another site. So a stable charge or a level may be missing or wrong here.", "These numbers aren't settled, and are only for information. The charges that came out stable are +2, +1, 0, −1 and −2. With the Fermi level at the valence-band top, the formation energy came out at 0.88 eV at a charge of +1. A localised carrier's energy is from an orbital of the distorted cell without it, and moves with its band edge from r²SCAN to HSE06. Counted from the valence-band top, the runs put the level (+2/+1) at 1.77 eV and the level (+1/0) at 2.18 eV. In mid-gap the formation energy came out at 1.69 eV.", "With the Fermi level less than 0.45 eV above the valence-band top its energy is below zero, so it would form until it had pushed the Fermi level back.", "At a charge of −3, where it isn't stable, the last carriers may be the band's own, which only so small a cell holds near the defect. The size correction reaches 1.9 eV, so the energy at a charge of −4 is less sure. The level (0/−1) lies inside r²SCAN's own conduction band, and would leave the gap if it moved with that edge to HSE06's. The level (−1/−2) lies inside r²SCAN's own conduction band, and would leave the gap if it moved with that edge to HSE06's. The charge −1 is stable by only 0.03 eV, which is within this method's error, so it may not be stable at all. Only the nearest neighbours are listed, so longer bonds may be left out. HSE06 often makes so wide a gap too narrow, by a few tenths of an eV or, in the widest, by over 2 eV, so levels may lie further from one edge or both than is given, and one just inside the true gap may be missed. The edges' error also passes into the formation energies of charged states, and of those with a shallow or localised carrier."], "on_the_method": {"known_error": "This sort of defect wasn't checked systematically, but donors' levels deeper than 0.1 eV were 0.4 eV from measured ones on average, and anion vacancies' 0.6 eV; formation energies were 0.5 eV off for Schottky and Frenkel pairs, nearly all in halides, and a like calculation of neutral oxygen vacancies was 0.8 eV off."}}, "run_times": {"this_property": ["Our DFT code, r²SCAN single point (16 atoms, 36 k-points): 13 s on 4 vCPUs (AMD EPYC).", "Our DFT code, HSE06 single point (16 atoms, 36 k-points): 59 s on 16 vCPUs (AMD EPYC).", "Our DFT code, r²SCAN single point with band energies (16 atoms, 64 k-points, bands at 4 k-points): 16 s on 4 vCPUs (AMD EPYC).", "Our DFT code, r²SCAN DFPT Γ-point phonons, permittivity and Born charges with their ground state (16 atoms, 54 k-points, further k-points of its own for the field's response): 54 s on 16 vCPUs (AMD EPYC).", "pydefect, finite-size charge corrections, 33 runs: 2 to 3 s each on 4 vCPUs (AMD EPYC), summing to 68 s.", "Its runs, timed or not, include those on the perfect crystal, and any on an element, but not those behind its hull of competing phases."]}}